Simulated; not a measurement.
{"formula": "NaCl", "space_group": "Fm-3m", "property": "the gap and the moments in a hybrid functional", "method": {"name": "a hybrid functional, starting from the crystal as relaxed in r²SCAN", "program": "dft", "settings": {"hybrid": "r2SCAN0"}, "run_in": "r²SCAN0", "as_run": ["The DFT code calculated the crystal as relaxed in r²SCAN, with no atom moved, in r²SCAN0, which has 25% exact exchange at every range, with the rest of exchange and correlation from r²SCAN."], "in_general": "Bands and any moments are made self-consistent in the hybrid from the ground state's magnetic order, with atoms held and without spin–orbit coupling. The less a crystal screens, the more exact exchange it needs. In our tests against 125 nonmagnetic solids' measured gaps, HSE06 was mostly nearer where PBE0 gave under 5 eV, which averaged 0.5 too wide. PBE0 was nearer above. Beyond 6.5 eV both fell short. The DFT code gives the levels and the moments, and our own scripts find the band edges among them."}, "notes": ["The DFT code calculated the crystal as relaxed in r²SCAN, with no atom moved, in r²SCAN0, which has 25% exact exchange at every range, with the rest of exchange and correlation from r²SCAN."], "structure": {"cell": {"a": 5.606}, "sites": [["Na", "4a", 0, 0, 0], ["Cl", "4b", 0.5, 0.5, 0.5]], "relaxed_in": "r²SCAN", "starting_structure": "a measured one from the Crystallography Open Database"}, "values": {"band_gap_by_r²SCAN0_in_eV": 7.74}, "notes_on_the_results": {"notes": ["Band gap (r²SCAN0): 7.74 eV, direct, at Γ. r²SCAN's own gap is 5.97 eV, and direct."]}, "run_times": {"this_calculation": ["r²SCAN0 single point with band energies (2 atoms, 5×5×5 k-mesh, bands at 1 k-point): 4 s on 16 vCPUs (Intel Xeon)."]}}